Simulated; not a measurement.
{"formula": "CaRhAsF", "space_group": "P4/nmm", "property": "relaxed structure and formation energy", "method": {"name": "r²SCAN", "program": "dft", "known_error": "On compounds other than oxides and halides in our tests, it missed measured formation enthalpies by 0.06 eV per atom and volumes by 1.6% on average. Its competing phases and elements may have used any of our builds. Put on one zero, their energies agreed within 0.13 meV per atom in nine of ten, but about one magnetic run in fifty ended in another state."}, "notes": ["A learned potential took the relaxation's first steps, and DFT finished it. No distortion of lower symmetry was looked for, except any that an order of spins or orbitals brings, so the crystal may be unstable against one.", "The hull is built from a list of measured and predicted phases of these elements, in the same method. Most of those were relaxed by a learned potential and then loosely by DFT, which in a few left the potential's cell as it was.", "In our tests the cohesive energies of 22 transition metals missed by 0.4 eV per atom on average, and a compound carries its elements' errors in proportion.", "The states at the Fermi level are averaged over about 0.1 eV.", "The formation energy is relative to fcc Ca, fcc Rh, black As (not its usual form) and F₂ molecules.", "Our list of phases has no other structure of this formula, so none was compared."], "values": {"formation_energy_eV_per_atom": -2.14, "energy_above_hull_meV_per_atom": 2, "cohesive_energy_eV_per_atom": 4.96, "band_gap_eV": 0.0, "states_at_fermi_level_per_eV_per_atom": 0.45, "unenhanced_sommerfeld_coefficient_mJ_per_K2_per_mol_of_atoms": 1.05, "density_g_per_cm3": 5.95, "volume_Å3_per_atom": 16.53, "magnetic_order": "none", "dimensions_of_bonding": 3, "is_polar": false, "nearest_neighbours_Å": {"Ca–F": 2.36, "Rh–As": 2.44}, "neighbours": {"Ca": "4 F at 2.36 Å and 4 As at 3.20 Å", "Rh": "4 As at 2.44 Å and 4 Rh at 2.84 Å [RhAs₄ tetrahedron]", "As": "4 Rh at 2.44 Å and 4 Ca at 3.20 Å", "F": "4 Ca at 2.36 Å"}, "shortest_distances_of_other_pairs_Å": {"Ca–Rh": 3.49, "Ca–Ca": 3.78}, "lowest_mixture_of_other_formulas": [{"formula": "Ca5Rh19As12", "space_group": "P-62m", "share_of_atoms": 0.435, "formation_energy_eV_per_atom": -0.804, "structure_is_by_analogy": true}, {"formula": "CaF2", "space_group": "Fm-3m", "share_of_atoms": 0.375, "formation_energy_eV_per_atom": -4.245, "structure_is_from": "the Materials Project"}, {"formula": "CaAs", "space_group": "P-62m", "share_of_atoms": 0.129, "formation_energy_eV_per_atom": -1.288, "structure_is_from": "the Materials Project"}, {"formula": "RhAs2", "space_group": "P2_1/c", "share_of_atoms": 0.06, "formation_energy_eV_per_atom": -0.568, "structure_is_from": "the Materials Project"}], "energy_above_that_mixture_meV_per_atom": 2}, "structure": {"origin_choice": 2, "cell": {"a": 4.017, "c": 8.199}, "sites": [["Ca", "2c", 0.25, 0.25, 0.3482], ["Rh", "2a", 0.75, 0.25, 0], ["As", "2c", 0.25, 0.25, 0.8314], ["F", "2b", 0.75, 0.25, 0.5]], "relaxed_in": "r²SCAN", "before_relaxation": {"source": "a calculated one from the Alexandria database", "space_group": "P4/nmm", "origin_choice": 2, "cell": {"a": 4.055, "c": 8.273}, "sites": [["Ca", "2c", 0.25, 0.25, 0.3463], ["Rh", "2a", 0.75, 0.25, 0], ["As", "2c", 0.25, 0.25, 0.8298], ["F", "2b", 0.75, 0.25, 0.5]]}}, "notes_on_the_results": {"notes": ["Through its 4 As and 4 F, Ca shares faces with 4 Ca, edges with 4 Ca and 4 Rh, and corners with 4 Ca and 8 Rh. Through its 4 As, Rh shares edges with 4 Ca and 4 Rh, and corners with 8 Ca and 4 Rh (Rh–As–Rh 111°).", "The relaxed crystal is itself among the listed phases, one from Alexandria.", "No lower state came from starting with parallel or opposed spins. The relaxation ended with a net 0.08 μB in its cell of 8 atoms, which counts as only a trace, so the final run had no spin."]}, "run_times": {"relaxation_and_ground_state": ["The learned potential PET-MAD, first guess at the structure, which DFT may not use (8 atoms): 11 s on 4 vCPUs (AMD EPYC).", "r²SCAN single point, 9 runs: from 6 s (8 atoms, 216 k-points, light settings) to 26 s (16 atoms, 144 k-points, spin-polarised, light settings) on 4 vCPUs (AMD EPYC), summing to 1.7 min.", "r²SCAN single point, 2 runs (16 atoms, spin-polarised, light settings): 10 s (147 k-points) and 12 s (108 k-points) on 16 vCPUs (AMD EPYC).", "r²SCAN relaxation, 2 runs (8 atoms, 294 k-points, spin-polarised, 5 steps): 11 s each on 16 vCPUs (AMD EPYC).", "r²SCAN single point with band energies (8 atoms, 384 k-points, bands at 160 k-points): 15 s on 4 vCPUs (AMD EPYC).", "Together these used 20 vCPU-minutes."]}}